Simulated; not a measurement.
{"material": "Ti(0001) on WC-ended W₂C(110) (ζ-Fe₂N structure)", "family": "metal films on ceramics with which they would react", "design": {"metal": "Ti(0001)", "substrate": "W2C(110):WC"}, "interface": "Ti(0001) on WC-ended W₂C(110) (ζ-Fe₂N structure)", "metal_structure": "hcp", "model": "A clean film on a clean face, at 0 K. It is strained to a common cell with at least six of its atoms to a layer, and never to a smaller one or a multiple of that, even where the two lattices match, so it usually meets the face at many different sites. The work of adhesion is the work to part them, or twice the metal's surface energy if that is less. The contact angle follows from it by the Young–Dupré equation.", "method": "r²SCAN+rVV10 with PAW at 450 eV, in the DFT code. The learned potential PET-MAD searched for the face's reconstruction and the film's placing, and DFT relaxed the lowest that it found, with the ceramic's lower half held and the film's outer layers rigid. There is no dipole correction. Each material's crystal and surface energy, and an insulator's band edges, were calculated once beforehand, and aren't among this design's timed runs.", "check_against_measurements": {"summary": "This method failed its check. On 45 pairs that would react, changes in the work of adhesion were 1.3 J/m² from those of liquid drops, mostly read at second hand, where 0.45 was allowed and predicting none gives 0.94. Under half of the large changes had the right sign. The drops' works were divided by 0.78, for temperature. A real drop lies on the products of its reaction, while this film lies on the unreacted crystal. The angle was not scored, and the height and any barrier are unchecked.", "properties": {}}, "warnings": ["This face's ending names its highest atoms, or an ionic crystal's highest cation, which needn't make up its whole outer plane."], "work_of_adhesion_J_per_m2": 4.81, "work_to_part_J_per_m2": 5.61, "work_to_part_before_sides_relax_J_per_m2": 7.04, "work_to_part_by_PET_MAD_J_per_m2": 5.26, "given_back_as_sides_relax_J_per_m2": {"film": 0.93, "ceramic": 0.49}, "contact_angle_degrees": 0, "metal_surface_energy_J_per_m2": 2.4, "ceramic_surface_energy_mean_of_both_faces_J_per_m2": 3.34, "first_layer_above_highest_ceramic_atom_angstrom": 1.35, "first_layer_to_nearest_ceramic_atom": {"Ti–W": {"least_angstrom": 2.53, "mean_angstrom": 2.72, "film_atoms": 11, "film_atoms_near_the_least": 10, "near_means_within_angstrom": 0.35}, "Ti–C": {"least_angstrom": 2.02, "mean_angstrom": 2.34, "film_atoms": 11, "film_atoms_near_the_least": 9, "near_means_within_angstrom": 0.35}}, "in_the_top_angstrom_of_a_cell_of_the_bare_face": "2 C and 2 W", "area_angstrom2": 79.8, "film_principal_strains": [0.0149, -0.0374], "angle_as_laid_between_film_shortest_in_plane_bond_and_face_shortest_repeat_degrees": 13.8, "k_mesh": [3, 3, 1], "crystals": ["W₂C is indexed in Pbcn, with a = 4.710 Å, b = 6.064 Å, c = 5.195 Å, as DFT relaxed it. It started from the Materials Project's entry mp-2034, which PET-MAD relaxed first."], "structure_relaxed_by_PET_MAD": {"cell_angstrom": [[-7.679, 0.0, 0.0], [0.0, -10.39, 0.0], [0.0, 0.0, 30.125]], "elements": ["W", "W", "W", "W", "C", "C", "C", "C", "C", "C", "C", "C", "W", "W", "W", "W", "W", "W", "W", "W", "W", "W", "W", "W", "W", "W", "W", "W", "C", "C", "C", "C", "C", "C", "C", "C", "W", "W", "W", "W", "W", "W", "W", "W", "W", "W", "W", "W", "W", "W", "W", "W", "C", "C", "C", "C", "C", "C", "C", "C", "W", "W", "W", "W", "W", "W", "W", "W", "W", "W", "W", "W", "Ti", "Ti", "Ti", "Ti", "Ti", "Ti", "Ti", "Ti", "Ti", "Ti", "Ti", "Ti", "Ti", "Ti", "Ti", "Ti", "Ti", "Ti", "Ti", "Ti", "Ti", "Ti", "Ti", "Ti", "Ti", "Ti", "Ti", "Ti", "Ti", "Ti", "Ti", "Ti", "Ti", "Ti", "Ti", "Ti", "Ti", "Ti", "Ti", "Ti", "Ti", "Ti", "Ti", "Ti"], "positions_angstrom": [[-4.642, -3.177, 5.8], [-4.642, -8.372, 5.8], [-0.802, -4.616, 5.801], [-0.802, -9.812, 5.801], [-6.541, -3.981, 5.5], [-6.541, -9.176, 5.5], [-2.702, -3.813, 5.501], [-2.702, -9.008, 5.501], [-4.028, -1.305, 6.342], [-4.028, -6.5, 6.342], [-0.188, -1.293, 6.342], [-0.188, -6.488, 6.342], [-5.946, -0.465, 6.638], [-5.946, -5.66, 6.638], [-2.106, -2.133, 6.638], [-2.106, -7.328, 6.638], [-3.294, -4.827, 7.41], [-3.294, -10.022, 7.41], [-7.132, -2.967, 7.411], [-7.132, -8.162, 7.411], [-4.407, -2.178, 8.35], [-4.407, -7.373, 8.35], [-0.568, -0.42, 8.35], [-0.568, -5.616, 8.35], [-5.637, -4.79, 9.237], [-5.637, -9.985, 9.237], [-1.797, -3.002, 9.237], [-1.797, -8.198, 9.237], [-3.704, -3.923, 9.292], [-3.704, -9.118, 9.292], [-7.544, -3.87, 9.292], [-7.544, -9.065, 9.292], [-1.036, -1.299, 10.202], [-1.036, -6.494, 10.202], [-4.876, -1.299, 10.202], [-4.876, -6.494, 10.202], [-2.965, -0.422, 10.249], [-2.965, -5.617, 10.249], [-6.804, -2.176, 10.249], [-6.804, -7.371, 10.249], [-0.288, -4.767, 11.15], [-0.306, -9.961, 11.154], [-4.154, -3.04, 11.163], [-4.114, -8.207, 11.162], [-1.525, -2.137, 12.086], [-1.549, -7.329, 12.096], [-5.359, -0.469, 12.092], [-5.364, -5.652, 12.122], [-2.695, -4.753, 12.99], [-2.676, -9.986, 12.939], [-6.5, -3.019, 12.982], [-6.53, -8.229, 12.961], [-0.767, -3.89, 12.961], [-0.78, -9.077, 12.996], [-4.621, -3.931, 13.065], [-4.599, -9.085, 12.967], [-4.11, -1.349, 15.717], [-4.396, -6.476, 16.015], [-0.256, -1.195, 15.741], [-0.465, -6.515, 15.7], [-7.585, -0.42, 13.846], [-7.698, -5.638, 13.843], [-3.772, -2.164, 13.832], [-3.901, -7.352, 13.938], [-5.062, -4.751, 15.006], [-4.904, -9.991, 14.797], [-1.042, -2.977, 14.799], [-1.253, -8.346, 14.876], [-6.057, -2.122, 15.622], [-6.276, -7.36, 15.442], [-2.218, -0.441, 15.631], [-2.372, -5.771, 15.446], [-5.887, -6.472, 17.829], [-3.353, -5.621, 17.805], [-7.892, -4.654, 16.714], [-6.984, -9.793, 16.704], [-3.746, -8.328, 16.71], [-8.581, -7.349, 17.568], [-8.108, -12.326, 17.645], [-4.51, -11.072, 17.636], [-9.577, -9.896, 18.009], [-5.566, -13.91, 17.773], [-3.12, -13.451, 16.568], [-7.209, -7.385, 20.065], [-4.338, -6.276, 20.143], [-8.985, -5.29, 19.61], [-7.641, -10.107, 19.74], [-4.912, -8.993, 19.576], [-2.264, -8.013, 19.945], [-8.511, -12.873, 20.177], [-5.784, -12.004, 19.964], [-3.016, -11.078, 20.103], [-6.393, -4.452, 20.013], [-3.541, -13.766, 19.654], [-6.053, -6.118, 22.311], [-3.26, -5.173, 22.311], [-8.147, -4.228, 22.311], [-6.751, -8.951, 22.311], [-3.958, -8.007, 22.311], [-8.845, -7.062, 22.311], [-7.449, -11.785, 22.311], [-4.657, -10.84, 22.311], [-9.543, -9.896, 22.311], [-5.355, -13.674, 22.311], [-2.562, -12.73, 22.311], [-7.216, -7.377, 24.624], [-4.424, -6.432, 24.624], [-9.31, -5.488, 24.624], [-7.914, -10.211, 24.624], [-5.122, -9.266, 24.624], [-2.33, -8.322, 24.624], [-8.612, -13.044, 24.624], [-5.82, -12.1, 24.624], [-3.028, -11.155, 24.624], [-6.518, -4.543, 24.624], [-3.726, -13.989, 24.624]]}, "structure_relaxed_by_DFT": {"cell_angstrom": [[-7.679, 0.0, 0.0], [0.0, -10.39, 0.0], [0.0, 0.0, 30.125]], "elements": ["W", "W", "W", "W", "C", "C", "C", "C", "C", "C", "C", "C", "W", "W", "W", "W", "W", "W", "W", "W", "W", "W", "W", "W", "W", "W", "W", "W", "C", "C", "C", "C", "C", "C", "C", "C", "W", "W", "W", "W", "W", "W", "W", "W", "W", "W", "W", "W", "W", "W", "W", "W", "C", "C", "C", "C", "C", "C", "C", "C", "W", "W", "W", "W", "W", "W", "W", "W", "W", "W", "W", "W", "Ti", "Ti", "Ti", "Ti", "Ti", "Ti", "Ti", "Ti", "Ti", "Ti", "Ti", "Ti", "Ti", "Ti", "Ti", "Ti", "Ti", "Ti", "Ti", "Ti", "Ti", "Ti", "Ti", "Ti", "Ti", "Ti", "Ti", "Ti", "Ti", "Ti", "Ti", "Ti", "Ti", "Ti", "Ti", "Ti", "Ti", "Ti", "Ti", "Ti", "Ti", "Ti", "Ti", "Ti"], "positions_angstrom": [[-4.642, -3.177, 5.8], [-4.642, -8.372, 5.8], [-0.802, -4.616, 5.801], [-0.802, -9.812, 5.801], [-6.541, -3.981, 5.5], [-6.541, -9.176, 5.5], [-2.702, -3.813, 5.501], [-2.702, -9.008, 5.501], [-4.028, -1.305, 6.342], [-4.028, -6.5, 6.342], [-0.188, -1.293, 6.342], [-0.188, -6.488, 6.342], [-5.946, -0.465, 6.638], [-5.946, -5.66, 6.638], [-2.106, -2.133, 6.638], [-2.106, -7.328, 6.638], [-3.294, -4.827, 7.41], [-3.294, -10.022, 7.41], [-7.132, -2.967, 7.411], [-7.132, -8.162, 7.411], [-4.407, -2.178, 8.35], [-4.407, -7.373, 8.35], [-0.568, -0.42, 8.35], [-0.568, -5.616, 8.35], [-5.637, -4.79, 9.237], [-5.637, -9.985, 9.237], [-1.797, -3.002, 9.237], [-1.797, -8.198, 9.237], [-3.704, -3.923, 9.292], [-3.704, -9.118, 9.292], [-7.544, -3.87, 9.292], [-7.544, -9.065, 9.292], [-1.036, -1.299, 10.202], [-1.036, -6.494, 10.202], [-4.876, -1.299, 10.202], [-4.876, -6.494, 10.202], [-2.965, -0.422, 10.249], [-2.965, -5.617, 10.249], [-6.804, -2.176, 10.249], [-6.804, -7.371, 10.249], [-0.29, -4.766, 11.131], [-0.299, -9.961, 11.132], [-4.153, -3.041, 11.144], [-4.118, -8.207, 11.138], [-1.556, -2.117, 12.091], [-1.6, -7.306, 12.091], [-5.389, -0.479, 12.079], [-5.409, -5.669, 12.12], [-2.724, -4.764, 12.991], [-2.699, -9.992, 12.949], [-6.535, -3.003, 12.969], [-6.556, -8.203, 12.94], [-0.809, -3.88, 12.946], [-0.815, -9.064, 12.967], [-4.662, -3.941, 13.042], [-4.632, -9.094, 12.941], [-4.132, -1.349, 15.686], [-4.384, -6.496, 15.953], [-0.279, -1.15, 15.725], [-0.45, -6.471, 15.71], [-7.597, -0.415, 13.827], [-7.707, -5.645, 13.811], [-3.814, -2.15, 13.795], [-3.887, -7.332, 13.885], [-5.092, -4.748, 14.994], [-4.952, -9.99, 14.779], [-1.071, -2.954, 14.791], [-1.234, -8.296, 14.841], [-6.071, -2.131, 15.564], [-6.268, -7.362, 15.38], [-2.258, -0.421, 15.528], [-2.372, -5.748, 15.424], [-5.894, -6.432, 17.702], [-3.412, -5.543, 17.733], [-7.849, -4.61, 16.718], [-6.96, -9.766, 16.67], [-3.737, -8.314, 16.725], [-8.635, -7.369, 17.524], [-8.083, -12.317, 17.587], [-4.493, -10.999, 17.575], [-9.513, -9.942, 17.893], [-5.548, -13.88, 17.701], [-3.127, -13.434, 16.537], [-7.2, -7.36, 19.954], [-4.402, -6.335, 20.006], [-9.09, -5.365, 19.638], [-7.697, -10.113, 19.747], [-4.979, -9.058, 19.642], [-2.306, -8.1, 19.824], [-8.553, -12.914, 20.06], [-5.829, -12.006, 19.885], [-3.031, -11.141, 19.957], [-6.495, -4.485, 19.859], [-3.623, -13.83, 19.72], [-6.06, -6.134, 22.213], [-3.268, -5.19, 22.213], [-8.154, -4.245, 22.213], [-6.758, -8.968, 22.213], [-3.966, -8.023, 22.213], [-8.852, -7.079, 22.213], [-7.456, -11.802, 22.213], [-4.664, -10.857, 22.213], [-9.55, -9.912, 22.213], [-5.362, -13.691, 22.213], [-2.57, -12.746, 22.213], [-7.224, -7.394, 24.526], [-4.431, -6.449, 24.526], [-9.318, -5.504, 24.526], [-7.922, -10.227, 24.526], [-5.129, -9.283, 24.526], [-2.337, -8.338, 24.526], [-8.62, -13.061, 24.526], [-5.827, -12.116, 24.526], [-3.035, -11.172, 24.526], [-6.526, -4.56, 24.526], [-3.733, -14.006, 24.526]]}, "work_of_adhesion_is_capped": "The calculated work to part is larger than the metal's own work of cohesion, so the work of adhesion is the latter. The work to part is the interface's, and a margin of under about 0.1 J/m² doesn't settle which would break first.", "notes_on_the_results": {"warnings": ["The ceramic's top, from which the height is taken, is at its highest C, and 0.20 Å above the bare face's. Of the atoms in its outer 1 Å, 1 of 4 C has risen by 0.20 Å, 2 of 8 W have risen by 0.12 to 0.27 Å and 1 of 8 W has sunk by 0.11 Å. The rest have kept their heights within 0.1 Å.", "By PET-MAD's energies of known phases, these two would react, by 0.41 eV an atom. This is their contact before any new phase has grown."]}, "run_times": ["search of a film's placings with PET-MAD (116 atoms): 145 s on 16 vCPUs (AMD EPYC).", "r²SCAN+rVV10 relaxation of a slab, 5 runs (44 to 116 atoms): 65 to 914 s each on 16 vCPUs (AMD EPYC, Intel Xeon)."]}